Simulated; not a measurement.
{"film": "organosilicate glass (SiCOH) with one methyl group to three Si", "guest": "La", "method": "Plane-wave PAW DFT in our DFT code, at Γ, in fixed periodic cells with one added atom of the guest. Many starts were proposed by a learned potential, and r²SCAN found every structure here, with a cutoff of 330 eV, coarse grids and a held total spin. Energies are single points at those structures, with a free spin and the program's search for lower electronic states, in r²SCAN, r²SCAN+rVV10 and PBEsol at 570 eV, and in HSE06 and DD-PBE0 at 510 eV. (The cutoffs are smooth, and the program's warnings quote their upper ends, 10% higher.) Another method may prefer another site, spin or path than r²SCAN's. DD-PBE0 is PBE0 with 1/ε∞ of exact exchange, here 0.48. A full shell with a wide gap was tested for a magnetic state only in r²SCAN. There is no spin–orbit coupling, and no thermal or zero-point term. A cell's highest filled and lowest empty Kohn–Sham levels are given where they lie at the guest, shifted for its images, which can put them outside the gap.", "cells": "The film is modelled by 5 periodic cells, with no surface, which were chosen from 12 for a low energy and a wide gap. Each was built from chosen groups, with no dangling bond, by Wooten, Winer and Weaire's bond switching on our own rough springs, at a chosen 1.72 g/cm³, so its chemistry is assumed, and a deposited film has more defects. The learned potential PET-MAD-S 1.6 then relaxed each, with or without a brief anneal, and kept whichever of 60 or more local disturbances lowered it, and r²SCAN+rVV10 relaxed it to zero stress. This record uses 3 of them.", "check_against_measurements": "We found no measured energy of solution or charge level to check these against. Ten ions' bonds in silica, two silicate glasses and As₂Se₃ were a mean of 3.7% from those in X-ray absorption, and mostly too long, which missed our mark of 3%. The measured ions have compensating charges nearby, which these lack, and six are in a glass of another composition.", "known_errors": "Cells scatter by a median 0.14 eV, and in 10 trials another seed's first search moved the stablest energy by a mean of 0.15 eV (each about 6% of a typical one), and at worst by 0.65 eV. In cells four times as large, 9 energies at charge +1 moved by a mean of 0.02 eV (about 1%), 16 at +2 by 0.10 eV (2%), and 10 at higher charges by 0.25 eV (5%), and at worst by 0.53 eV. About a tenth of charged sites have a potential that is centred away from the guest, and can be further off. VASP's r²SCAN, at the same structures, differed from 21 energies of solution by a mean of 0.04 eV (1.5%). A search twice as hard found a site over 0.1 eV lower for 16 of 81 charges, and ended that much higher for 3. Real films have rarer and deeper sites, and other defects, than a few small cells do, and their density may differ.", "film_alone": {"atoms_in_a_cell": {"Si": 30, "C": 10, "O": 55, "H": 30}, "density_g_per_cm3": 1.79, "r²SCAN_permittivity_at_Γ_as_a_median_of_three_cells": {"static": 3.27, "optical": 2.07}, "gap_at_Γ_eV": {"r²SCAN": 6.36, "r²SCAN+rVV10": 6.22, "PBEsol": 5.68, "HSE06": 7.25, "DD-PBE0": 10.12}}, "definitions": "An energy of solution is that of moving one atom from its own crystal (fcc La, relaxed in each semilocal method on a dense mesh), or from the vacuum, to the lowest site found in a cell. Any electrons go to or from the middle of that method's gap. A real contact sets another Fermi level, and each eV higher adds the charge × 1 eV, so a negative energy needn't mean that the metal dissolves. A charge is the whole cell's, and needn't be the guest's oxidation state. Its images are corrected by Kumagai and Oba's scheme. Charges from 0 to +2 were tried. A learned potential relaxed over 100 starts in a cell, in its voids and its bonds, and at each charge r²SCAN relaxed the lowest few and some others. The guest replaces no atom, so a slow reaction with the film could end lower. A charge has values only if r²SCAN leaves no loose electron, hole or spin in the film in at least half of the cells, though the film's own bonds may take up or give a pair of electrons. A level under 0 or over the gap lies in a band. Two of the film's atoms count as bonded up to 0.33 Å over their covalent radii's sum, unless both are Si, Ge, B or P and they share two or more N, O or C neighbours. A bond is listed as broken or made only if their distance also changes by over 0.5 Å, and a metal's contacts with metals, Si or Ge aren't listed.", "stablest_charge_at_mid-gap": {"r²SCAN": "+1", "r²SCAN+rVV10": "+1", "PBEsol": "+1", "HSE06": "+1", "DD-PBE0": "+1"}, "its_mean_energy_of_solution_eV": {"from_its_crystal": {"r²SCAN": -1.28, "r²SCAN+rVV10": -1.45, "PBEsol": -1.09}, "from_the_free_atom": {"r²SCAN": -5.21, "r²SCAN+rVV10": -5.66, "PBEsol": -5.83, "HSE06": -5.29, "DD-PBE0": -5.4}}, "references'_moments_μB": {"the_free_atom": {"r²SCAN": 3.0, "r²SCAN+rVV10": 3.0, "PBEsol": 1.0, "HSE06": 1.0, "DD-PBE0": 3.0}}, "mean_charge_levels_over_the_valence_edge_eV": {"r²SCAN": {"+2/+1": 1.87, "+1/0": 4.98}, "r²SCAN+rVV10": {"+2/+1": 1.87, "+1/0": 4.97}, "PBEsol": {"+2/+1": 1.37, "+1/0": 4.62}, "HSE06": {"+2/+1": 2.51, "+1/0": 5.76}, "DD-PBE0": {"+2/+1": 4.38, "+1/0": 7.7}}, "methods_agree_on": {"the_stablest_charge": true, "the_sign_from_its_crystal": true, "the_sign_from_the_free_atom": true}, "by_charge": {"0": {"mean_from_its_crystal_eV": {"r²SCAN": 0.53, "r²SCAN+rVV10": 0.41, "PBEsol": 0.69}, "mean_from_the_free_atom_eV": {"r²SCAN": -3.4, "r²SCAN+rVV10": -3.8, "PBEsol": -4.05, "HSE06": -3.15, "DD-PBE0": -2.77}, "r²SCAN_lowest_sites": {"cell 1": {"from_its_crystal_eV": 0.39, "the_same_in_VASP_6.6.1_eV": 0.33, "film's_bonds_changed": {"broken": {"Si–O": 2}}, "neighbours_Å": "O 2.22, O 2.25, O 2.50, O 2.52, O 2.78, O 2.83, O 3.01", "guest's_Bader_charge_e": 2.18, "cell's_moment_μB": 1.0, "guest's_Hirshfeld_moment_μB": 0.16, "highest_filled_level": {"over_the_film's_valence_edge_eV": 4.2, "share_on_the_guest": 0.1}, "lowest_empty_level": {"over_the_film's_valence_edge_eV": 5.86, "share_on_the_guest": 0.25}, "atoms_within_3.6_Å_of_the_guest_xyz": "O 0.75 0.46 -2.04; O -0.82 1.57 1.39; O -1.97 -1.00 -1.18; O -0.42 -2.48 0.14; O 2.12 1.50 1.00; O 2.27 -0.96 1.39; O -1.32 2.54 -0.94; Si -2.19 -2.20 0.08; Si -0.96 2.96 0.62; Si 3.16 0.40 1.59"}, "cell 2": {"from_its_crystal_eV": 0.54, "film's_bonds_changed": {"broken": {"Si–O": 2}}, "neighbours_Å": "O 2.20, O 2.27, O 2.47, O 2.49, O 2.71, O 2.77, O 3.00", "guest's_Bader_charge_e": 2.22, "cell's_moment_μB": 1.0, "guest's_Hirshfeld_moment_μB": 0.02, "highest_filled_level": {"over_the_film's_valence_edge_eV": 4.82, "share_on_the_guest": 0.01}, "atoms_within_3.6_Å_of_the_guest_xyz": "O -1.38 -0.77 1.52; O 0.64 2.05 -0.74; O -1.80 0.07 -1.70; O 0.18 -1.45 -2.02; O 2.18 1.20 1.09; O 1.82 -1.18 1.73; O -2.46 1.70 0.18; Si 1.97 2.43 0.00; O 2.65 -1.27 -1.39; Si 1.51 -2.37 -1.88; Si -2.93 1.14 -1.29; Si -1.45 -1.32 -2.80; Si 3.02 -0.05 1.71"}, "cell 3": {"from_its_crystal_eV": 0.64, "film's_bonds_changed": {"broken": {"Si–O": 2}, "made": {"Si–Si": 1}}, "neighbours_Å": "O 2.17, O 2.19, O 2.75, O 2.76, O 2.96, O 3.04", "guest's_Bader_charge_e": 1.78, "cell's_moment_μB": 1.0, "guest's_Hirshfeld_moment_μB": 0.52, "highest_filled_level": {"over_the_film's_valence_edge_eV": 5.69, "share_on_the_guest": 0.35}, "atoms_within_3.6_Å_of_the_guest_xyz": "O -0.94 1.91 0.43; O 1.74 0.58 -1.20; O -0.88 -2.61 -0.03; O -0.81 -1.49 2.18; O -1.48 -1.40 -2.14; O -1.08 1.18 -2.58; H 1.31 1.39 2.75; H -3.33 -0.06 0.69; Si -0.64 -3.02 1.54; Si 2.33 1.90 -1.89; Si -1.28 -2.94 -1.59"}}}, "+1": {"mean_from_its_crystal_eV": {"r²SCAN": -1.28, "r²SCAN+rVV10": -1.45, "PBEsol": -1.09}, "mean_from_the_free_atom_eV": {"r²SCAN": -5.21, "r²SCAN+rVV10": -5.66, "PBEsol": -5.83, "HSE06": -5.29, "DD-PBE0": -5.4}, "r²SCAN_lowest_sites": {"cell 1": {"from_its_crystal_eV": -1.22, "the_same_in_VASP_6.6.1_eV": -1.25, "charge_correction_in_that_eV": 0.49, "film's_bonds_changed": {"broken": {"Si–O": 1}}, "neighbours_Å": "O 2.15, O 2.56, O 2.72, O 2.75, O 2.76, O 2.78, O 2.79, O 3.15", "guest's_Bader_charge_e": 2.09, "cell's_moment_μB": 0, "highest_filled_level": {"over_the_film's_valence_edge_eV": 2.12, "share_on_the_guest": 0.15}, "lowest_empty_level": {"over_the_film's_valence_edge_eV": 5.0, "share_on_the_guest": 0.88}, "atoms_within_3.6_Å_of_the_guest_xyz": "O 1.27 1.66 0.52; O 1.82 -1.72 -0.53; O -1.25 1.95 -1.42; O -2.02 -1.07 1.53; O 0.00 0.29 -2.74; O -1.63 1.98 1.06; O -2.32 -1.23 -0.96; Si 1.64 -2.07 1.21; O -0.72 0.61 3.01; Si -1.96 2.86 -0.28; Si -0.61 1.83 -2.92; Si -3.21 -1.33 0.43; Si -1.05 2.17 2.59"}, "cell 2": {"from_its_crystal_eV": -1.08, "charge_correction_in_that_eV": 0.52, "film's_bonds_changed": {"broken": {"Si–O": 1}}, "neighbours_Å": "O 2.11, O 2.48, O 2.50, O 2.71, O 2.73, O 2.79, O 2.89, O 2.97", "guest's_Bader_charge_e": 2.25, "cell's_moment_μB": 0, "highest_filled_level": {"over_the_film's_valence_edge_eV": 1.19, "share_on_the_guest": 0.01}, "lowest_empty_level": {"over_the_film's_valence_edge_eV": 4.25, "share_on_the_guest": 0.94}, "atoms_within_3.6_Å_of_the_guest_xyz": "O 0.05 -1.56 -1.42; O -1.44 1.95 -0.49; O 1.10 2.20 -0.43; O 0.82 -0.78 2.47; O -1.41 -1.57 1.73; O -0.07 1.31 -2.46; O -2.80 0.22 0.67; O 2.72 0.32 -1.14; Si -0.26 2.77 -1.54; Si -0.19 -2.07 2.71; Si -3.02 1.58 -0.27; Si 2.60 1.97 -1.03; Si 0.88 -1.90 -2.76; Si -2.77 -0.70 2.02"}, "cell 3": {"from_its_crystal_eV": -1.54, "charge_correction_in_that_eV": 0.52, "film's_bonds_changed": {"broken": {"Si–O": 2}, "made": {"Si–Si": 1}}, "neighbours_Å": "O 2.11, O 2.16, O 2.70, O 2.74, O 2.74, O 2.76", "guest's_Bader_charge_e": 2.2, "cell's_moment_μB": 0, "lowest_empty_level": {"over_the_film's_valence_edge_eV": 4.78, "share_on_the_guest": 0.75}, "atoms_within_3.6_Å_of_the_guest_xyz": "O -0.71 1.93 0.47; O 1.96 0.53 -0.73; O -1.19 -1.41 -1.97; O -0.32 -1.51 2.26; O -0.76 1.07 -2.40; O -0.69 -2.67 0.11; H -2.97 -0.08 0.97; H 1.78 1.46 2.41; Si -1.29 -0.28 -3.16; Si -0.18 -3.05 1.62; Si -0.97 -2.99 -1.48; Si 2.63 1.77 -1.55; H -3.44 0.93 -0.43"}}}, "+2": {"mean_from_its_crystal_eV": {"r²SCAN": 0.04, "r²SCAN+rVV10": -0.2, "PBEsol": 0.38}, "mean_from_the_free_atom_eV": {"r²SCAN": -3.89, "r²SCAN+rVV10": -4.42, "PBEsol": -4.36, "HSE06": -4.18, "DD-PBE0": -4.72}, "r²SCAN_lowest_sites": {"cell 1": {"from_its_crystal_eV": -0.11, "the_same_in_VASP_6.6.1_eV": -0.11, "charge_correction_in_that_eV": 1.89, "film's_bonds_changed": {"broken": {"Si–O": 1}}, "neighbours_Å": "O 2.10, O 2.60, O 2.65, O 2.72, O 2.72, O 2.77, O 2.84, O 3.15, O 3.32", "guest's_Bader_charge_e": 2.26, "cell's_moment_μB": 1.0, "guest's_Hirshfeld_moment_μB": 0.01, "highest_filled_level": {"over_the_film's_valence_edge_eV": 0.17, "share_on_the_guest": 0.01}, "lowest_empty_level": {"over_the_film's_valence_edge_eV": 2.66, "share_on_the_guest": 0.15}, "atoms_within_3.6_Å_of_the_guest_xyz": "O 1.21 1.63 0.51; O -1.26 1.82 -1.36; O 1.78 -1.86 -0.61; O -0.02 0.23 -2.71; O -1.64 1.88 1.08; O -2.02 -1.11 1.53; O -2.37 -1.24 -0.94; O -0.72 0.53 3.02; O 2.56 -1.15 1.77; H 0.04 -3.01 1.55; Si -2.00 2.75 -0.25; Si -0.67 1.76 -2.90; Si -1.08 2.09 2.63; Si 2.36 -2.51 0.86; Si -3.24 -1.42 0.46"}, "cell 2": {"from_its_crystal_eV": 0.04, "charge_correction_in_that_eV": 1.89, "film's_bonds_changed": "none", "neighbours_Å": "O 2.59, O 2.66, O 2.70, O 2.73, O 2.75, O 2.75, O 2.76, O 2.82", "guest's_Bader_charge_e": 1.73, "cell's_moment_μB": 1.0, "guest's_Hirshfeld_moment_μB": 0.71, "highest_filled_level": {"over_the_film's_valence_edge_eV": 2.69, "share_on_the_guest": 0.63}, "lowest_empty_level": {"over_the_film's_valence_edge_eV": 3.41, "share_on_the_guest": 0.9}, "atoms_within_3.6_Å_of_the_guest_xyz": "O 1.19 1.28 1.91; O -1.20 0.57 2.31; O 1.70 1.52 -1.44; O -1.71 0.58 -2.05; O 0.99 -2.20 1.32; O 0.54 -0.47 -2.66; O -1.50 -1.81 1.44; O -0.55 2.59 -0.95; H -0.50 -2.98 -1.23; Si 1.98 0.33 -2.58; Si -2.30 -0.67 2.29; Si -0.43 -3.07 1.26; Si 0.04 1.27 3.13; Si -1.90 2.22 -1.83; Si -0.94 -0.15 -3.33; Si 0.96 3.00 -1.47"}, "cell 3": {"from_its_crystal_eV": 0.18, "charge_correction_in_that_eV": 1.94, "film's_bonds_changed": {"broken": {"Si–O": 1}}, "neighbours_Å": "O 2.08, O 2.52, O 2.65, O 2.69, O 2.70, O 2.94, O 3.27", "guest's_Bader_charge_e": 2.26, "cell's_moment_μB": 1.0, "guest's_Hirshfeld_moment_μB": 0.01, "highest_filled_level": {"over_the_film's_valence_edge_eV": 0.03, "share_on_the_guest": 0.01}, "lowest_empty_level": {"over_the_film's_valence_edge_eV": 2.67, "share_on_the_guest": 0.73}, "atoms_within_3.6_Å_of_the_guest_xyz": "O 1.87 0.51 -0.77; O -1.44 1.94 0.68; O -0.77 -1.43 -2.10; O 0.46 -1.68 2.05; O -0.24 -2.69 -0.07; O -0.35 0.99 -2.75; H -2.86 -0.83 0.68; H -3.06 0.15 -0.81; O -0.70 0.30 3.18; C -3.35 0.04 0.24; Si -0.42 -3.02 -1.68; Si 0.52 -3.19 1.32; O 0.72 3.11 1.41; Si -0.73 -0.45 -3.42"}}}}, "doubts": ["The cells are too small for a higher charge, which may be stabler."], "run_times": ["relaxations with a learned potential, and not DFT, 18 runs (126 atoms): 7 to 38 s each on one shared H100.", "relaxations at each charge, in r²SCAN at the searches' cutoff, in our DFT code, 3 runs (126 atoms): 92 to 111 s each on one H200.", "single points in r²SCAN, then r²SCAN+rVV10, then PBEsol, with the search for lower states, in our DFT code, 12 runs (125 to 126 atoms): 50 to 689 s each on 8 vCPUs (AMD EPYC, Intel Xeon).", "single points in HSE06, then DD-PBE0, with the search for lower states, in our DFT code, 3 runs (125 atoms): 14 to 23 s each on one H200.", "single points in HSE06, then DD-PBE0, with the search for lower states, in our DFT code, 3 runs (126 atoms): 27 to 48 s each on one H100.", "relaxations of the film with the guest taken out, in r²SCAN at the searches' cutoff, in our DFT code, 3 runs (125 atoms): 382 to 1,200 s each on 4 vCPUs (AMD EPYC, Intel Xeon).", "single points in HSE06, then DD-PBE0, with the search for lower states, in our DFT code, 6 runs (126 atoms): 338 to 1,101 s each on 16 vCPUs (AMD EPYC, Intel Xeon).", "relaxations at each charge, in r²SCAN at the searches' cutoff, in our DFT code (126 atoms): 452 s on 4 vCPUs (AMD EPYC).", "the free atom in r²SCAN, in our DFT code (1 atoms): 119 s on 8 vCPUs (AMD EPYC).", "the free atom in r²SCAN+rVV10, in our DFT code (1 atoms): 150 s on 8 vCPUs (AMD EPYC).", "the free atom in PBEsol, in our DFT code (1 atoms): 238 s on 8 vCPUs (AMD EPYC).", "the free atom in HSE06, in our DFT code (1 atoms): 66 s on 8 vCPUs (AMD EPYC).", "the free atom in DD-PBE0, in our DFT code (1 atoms): 468 s on 8 vCPUs (AMD EPYC).", "the guest's own crystal, relaxed in r²SCAN, in our DFT code (1 atoms): 37 s on 8 vCPUs (AMD EPYC).", "the guest's own crystal, relaxed in r²SCAN+rVV10, in our DFT code (1 atoms): 22 s on 8 vCPUs (AMD EPYC).", "the guest's own crystal, relaxed in PBEsol, in our DFT code (1 atoms): 11 s on 8 vCPUs (AMD EPYC)."]}